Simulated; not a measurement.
{"material": "Ru(0001) on MgF₂(101) (rutile structure)", "family": "metal films on oxides and halides", "design": {"metal": "Ru(0001)", "substrate": "MgF2(101)"}, "interface": "Ru(0001) on MgF₂(101) (rutile structure)", "metal_structure": "hcp", "model": "A clean film on a clean face, at 0 K. It is strained to a common cell with at least six of its atoms to a layer, and never to a smaller one or a multiple of that, even where the two lattices match, so it usually meets the face at many different sites. The work of adhesion is the work to part them, or twice the metal's surface energy if that is less. The contact angle follows from it by the Young–Dupré equation.", "method": "r²SCAN+rVV10 with PAW at 450 eV, in the DFT code. The learned potential PET-MAD searched for the face's reconstruction and the film's placing, and DFT relaxed the lowest that it found, with the ceramic's lower half held and the film's outer layers rigid. There is no dipole correction. Each material's crystal and surface energy, and an insulator's band edges, were calculated once beforehand, and aren't among this design's timed runs.", "check_against_measurements": {"summary": "The work of adhesion was compared with published wetting, mostly read at second hand (Harding 1970, Ogino 1973, Li 1992, Gladkikh 2015, and others). Nearly all is of liquid drops, whose works were divided by 0.78, the median ratio of the liquids' measured tensions to the calculated surface energies. On 46 pairs, changes were 0.73 J/m² off, against 0.84 for predicting none, but changes of substrate alone were no better than predicting none, and Fe, Co and Ni on silica came out about 1 J/m² too low. So the least change is supported only for a change of metal. A single contact angle, fitted to all pairs, does better, at 0.60. Pairs that reacted in the laboratory were left out, though some are allowed here, such as Ti on MgO. The angle was not scored, and the height and the barrier are unchecked. Three pairs that were found later, on Y₂O₃ and BaTiO₃, were missed by 0.4 to 0.6 J/m², and leave those figures nearly as they are. Only 16 of the listed crystals were compared, so the rest are unchecked, as are films of Sb, Bi and compounds.", "properties": {"work of adhesion": {"bar": "missed, with an error in a change of 0.73 J/m² where at most 0.45 was allowed, and 73% of signs right where 80% were needed", "least_change_taken_as_resolved": "0.8 J/m²"}}, "failed": {"a work of adhesion's change between two substrates": "an error in a change of 0.68 J/m², against a bar of 0.45 and 0.60 for predicting no change"}}, "known_limit": "The work to part is the strained film's, while the metal's surface energy is the unstrained one. The contact angle, the cap on the work of adhesion and any interface energy therefore mix the two, and may be biased where the strain changes the film's area by over 5%, as it does in this cell. The size of that bias wasn't calculated.", "work_of_adhesion_J_per_m2": 0.71, "work_to_part_J_per_m2": 0.71, "work_to_part_before_sides_relax_J_per_m2": 0.89, "work_to_part_by_PET_MAD_J_per_m2": 0.33, "given_back_as_sides_relax_J_per_m2": {"film": 0.04, "ceramic": 0.14}, "contact_angle_degrees": 141, "metal_surface_energy_J_per_m2": 3.24, "ceramic_surface_energy_mean_of_both_faces_J_per_m2": 1.01, "first_layer_above_highest_ceramic_atom_angstrom": 2.21, "first_layer_to_nearest_ceramic_atom": {"Ru–F": {"least_angstrom": 2.26, "mean_angstrom": 2.71, "film_atoms": 15, "film_atoms_near_the_least": 8, "near_means_within_angstrom": 0.35}, "Ru–Mg": {"least_angstrom": 3.03, "mean_angstrom": 3.29, "film_atoms": 15, "film_atoms_near_the_least": 11, "near_means_within_angstrom": 0.35}}, "in_the_top_angstrom_of_a_cell_of_the_bare_face": "2 F and 2 Mg", "area_angstrom2": 101.6, "film_principal_strains": [0.0683, 0.0075], "angle_as_laid_between_film_shortest_in_plane_bond_and_face_shortest_repeat_degrees": 7.6, "k_mesh": [4, 2, 1], "electron_barrier_with_HSE06_edges_eV": 3.32, "ceramic_HSE06_gap_on_its_mesh_eV": 9.54, "barrier_range_over_the_middle_atoms_eV": 0.26, "barrier_definition": "The bulk's HSE06 conduction edge, lined up on the electrostatic potential at the slab's middle atoms, less the slab's r²SCAN+rVV10 Fermi level. The range is the span of those atoms' line-ups. That span is between single sites of a thin, relaxed slab, and isn't the mean's error. In 173 test designs the innermost atoms alone moved the mean by at most about 0.25 eV.", "bulk_HSE06_and_r2SCAN_edges_seconds_on_16_CPUs": 7, "structure_relaxed_by_PET_MAD": {"cell_angstrom": [[-5.516, 4.604, 0.0], [-11.033, -9.209, 0.0], [0.0, 0.0, 28.581]], "elements": ["F", "F", "F", "F", "F", "F", "F", "F", "Mg", "Mg", "Mg", "Mg", "Mg", "Mg", "Mg", "Mg", "F", "F", "F", "F", "F", "F", "F", "F", "F", "F", "F", "F", "F", "F", "F", "F", "Mg", "Mg", "Mg", "Mg", "Mg", "Mg", "Mg", "Mg", "F", "F", "F", "F", "F", "F", "F", "F", "F", "F", "F", "F", "F", "F", "F", "F", "Mg", "Mg", "Mg", "Mg", "Mg", "Mg", "Mg", "Mg", "F", "F", "F", "F", "F", "F", "F", "F", "F", "F", "F", "F", "F", "F", "F", "F", "Mg", "Mg", "Mg", "Mg", "Mg", "Mg", "Mg", "Mg", "F", "F", "F", "F", "F", "F", "F", "F", "Ru", "Ru", "Ru", "Ru", "Ru", "Ru", "Ru", "Ru", "Ru", "Ru", "Ru", "Ru", "Ru", "Ru", "Ru", "Ru", "Ru", "Ru", "Ru", "Ru", "Ru", "Ru", "Ru", "Ru", "Ru", "Ru", "Ru", "Ru", "Ru", "Ru", "Ru", "Ru", "Ru", "Ru", "Ru", "Ru", "Ru", "Ru", "Ru", "Ru", "Ru", "Ru", "Ru", "Ru", "Ru", "Ru", "Ru", "Ru", "Ru", "Ru", "Ru", "Ru", "Ru", "Ru", "Ru", "Ru", "Ru", "Ru", "Ru", "Ru"], "positions_angstrom": [[-10.035, -1.383, 5.502], [-10.035, -5.987, 5.502], [-4.519, 3.222, 5.502], [-4.519, -1.383, 5.502], [-7.276, -0.919, 5.5], [-7.276, -5.523, 5.5], [-12.792, -5.523, 5.5], [-1.76, -0.919, 5.5], [-6.055, -2.17, 6.284], [-11.571, -2.17, 6.284], [-11.571, -6.774, 6.284], [-6.055, 2.434, 6.284], [-8.812, -4.739, 6.286], [-14.328, -4.739, 6.286], [-3.295, -0.135, 6.286], [-8.812, -0.135, 6.286], [-7.694, -3.202, 6.948], [-13.21, -3.202, 6.948], [-2.177, 1.402, 6.948], [-7.694, 1.402, 6.948], [-10.452, -3.704, 6.948], [-10.452, -8.308, 6.948], [-4.936, 0.9, 6.948], [-4.936, -3.704, 6.948], [-6.182, -1.396, 8.078], [-11.699, -1.396, 8.078], [-11.699, -6.0, 8.078], [-6.182, 3.208, 8.078], [-8.939, -0.907, 8.079], [-8.939, -5.511, 8.079], [-14.456, -5.511, 8.079], [-3.423, -0.907, 8.079], [-7.782, -2.331, 8.786], [-13.298, -2.331, 8.786], [-13.298, -6.935, 8.786], [-7.782, 2.274, 8.786], [-10.54, -4.577, 8.784], [-16.056, -4.577, 8.784], [-5.024, 0.027, 8.784], [-10.54, 0.027, 8.784], [-9.373, -3.21, 9.56], [-9.373, -7.815, 9.56], [-3.857, 1.394, 9.56], [-3.857, -3.21, 9.56], [-6.615, -3.696, 9.56], [-12.131, -3.696, 9.56], [-1.098, 0.908, 9.56], [-6.615, 0.908, 9.56], [-7.829, -1.43, 10.611], [-7.834, -6.024, 10.599], [-13.34, -6.03, 10.583], [-2.321, -1.429, 10.587], [-10.586, -0.867, 10.604], [-10.584, -5.473, 10.604], [-5.083, 3.728, 10.582], [-5.072, -0.886, 10.591], [-9.462, -2.292, 11.347], [-9.456, -6.905, 11.33], [-3.939, 2.31, 11.296], [-3.932, -2.316, 11.321], [-6.697, -4.601, 11.338], [-12.21, -4.61, 11.333], [-1.192, 0.007, 11.302], [-6.684, -0.002, 11.325], [-5.539, -3.182, 12.109], [-11.096, -3.158, 12.094], [-11.092, -7.771, 12.067], [-5.556, 1.437, 12.075], [-8.331, -3.73, 12.108], [-13.841, -3.746, 12.066], [-2.813, 0.884, 12.063], [-8.297, 0.865, 12.103], [-9.489, -1.448, 13.229], [-9.514, -6.1, 13.206], [-3.953, 3.166, 13.09], [-3.992, -1.409, 13.142], [-6.692, -0.856, 13.193], [-6.757, -5.466, 13.165], [-12.277, -5.486, 13.2], [-1.254, -0.834, 13.11], [-5.571, -2.316, 13.902], [-11.204, -2.331, 13.908], [-11.182, -6.993, 13.886], [-5.612, 2.388, 13.824], [-8.425, -4.586, 13.888], [-13.941, -4.584, 13.863], [-2.919, 0.031, 13.84], [-8.305, 0.022, 13.911], [-7.108, -3.247, 14.567], [-12.946, -3.06, 14.519], [-1.732, 1.326, 14.593], [-7.202, 1.582, 14.538], [-10.123, -3.823, 14.524], [-10.166, -8.593, 14.5], [-4.446, 1.023, 14.554], [-4.321, -3.668, 14.586], [-18.399, -3.897, 16.772], [-15.79, -4.792, 16.724], [-18.71, -1.151, 16.835], [-20.612, -5.743, 16.849], [-18.114, -6.801, 16.734], [-21.018, -3.084, 16.761], [-22.966, -7.706, 16.798], [-20.339, -8.547, 16.786], [-23.199, -4.899, 16.822], [-25.031, -9.487, 16.906], [-22.484, -10.378, 16.861], [-25.443, -6.662, 16.847], [-27.218, -11.265, 16.882], [-24.612, -12.207, 16.776], [-27.553, -8.591, 16.796], [-19.967, -4.235, 18.821], [-17.433, -5.221, 18.754], [-20.406, -1.524, 18.776], [-22.25, -6.162, 18.825], [-19.631, -7.046, 18.823], [-22.56, -3.336, 18.817], [-24.413, -7.932, 18.876], [-21.844, -8.857, 18.845], [-24.799, -5.172, 18.823], [-26.637, -9.795, 18.878], [-24.067, -10.765, 18.866], [-27.008, -7.062, 18.85], [-17.802, -2.47, 18.863], [-26.212, -12.578, 18.829], [-29.167, -8.856, 18.817], [-18.423, -3.95, 20.954], [-15.848, -4.871, 20.954], [-18.79, -1.188, 20.954], [-20.629, -5.792, 20.954], [-18.055, -6.713, 20.954], [-20.997, -3.029, 20.954], [-22.836, -7.634, 20.954], [-20.262, -8.555, 20.954], [-23.204, -4.871, 20.954], [-25.042, -9.475, 20.954], [-22.468, -10.396, 20.954], [-25.41, -6.713, 20.954], [-27.249, -11.317, 20.954], [-24.675, -12.238, 20.954], [-27.617, -8.555, 20.954], [-20.016, -4.257, 23.081], [-17.442, -5.178, 23.081], [-20.384, -1.495, 23.081], [-22.223, -6.099, 23.081], [-19.649, -7.02, 23.081], [-22.591, -3.336, 23.081], [-24.429, -7.941, 23.081], [-21.855, -8.862, 23.081], [-24.797, -5.178, 23.081], [-26.636, -9.782, 23.081], [-24.062, -10.703, 23.081], [-27.004, -7.02, 23.081], [-17.81, -2.416, 23.081], [-26.268, -12.545, 23.081], [-29.21, -8.862, 23.081]]}, "structure_relaxed_by_DFT": {"cell_angstrom": [[-5.516, 4.604, 0.0], [-11.033, -9.209, 0.0], [0.0, 0.0, 28.581]], "elements": ["F", "F", "F", "F", "F", "F", "F", "F", "Mg", "Mg", "Mg", "Mg", "Mg", "Mg", "Mg", "Mg", "F", "F", "F", "F", "F", "F", "F", "F", "F", "F", "F", "F", "F", "F", "F", "F", "Mg", "Mg", "Mg", "Mg", "Mg", "Mg", "Mg", "Mg", "F", "F", "F", "F", "F", "F", "F", "F", "F", "F", "F", "F", "F", "F", "F", "F", "Mg", "Mg", "Mg", "Mg", "Mg", "Mg", "Mg", "Mg", "F", "F", "F", "F", "F", "F", "F", "F", "F", "F", "F", "F", "F", "F", "F", "F", "Mg", "Mg", "Mg", "Mg", "Mg", "Mg", "Mg", "Mg", "F", "F", "F", "F", "F", "F", "F", "F", "Ru", "Ru", "Ru", "Ru", "Ru", "Ru", "Ru", "Ru", "Ru", "Ru", "Ru", "Ru", "Ru", "Ru", "Ru", "Ru", "Ru", "Ru", "Ru", "Ru", "Ru", "Ru", "Ru", "Ru", "Ru", "Ru", "Ru", "Ru", "Ru", "Ru", "Ru", "Ru", "Ru", "Ru", "Ru", "Ru", "Ru", "Ru", "Ru", "Ru", "Ru", "Ru", "Ru", "Ru", "Ru", "Ru", "Ru", "Ru", "Ru", "Ru", "Ru", "Ru", "Ru", "Ru", "Ru", "Ru", "Ru", "Ru", "Ru", "Ru"], "positions_angstrom": [[-10.035, -1.383, 5.502], [-10.035, -5.987, 5.502], [-4.519, 3.222, 5.502], [-4.519, -1.383, 5.502], [-7.276, -0.919, 5.5], [-7.276, -5.523, 5.5], [-12.792, -5.523, 5.5], [-1.76, -0.919, 5.5], [-6.055, -2.17, 6.284], [-11.571, -2.17, 6.284], [-11.571, -6.774, 6.284], [-6.055, 2.434, 6.284], [-8.812, -4.739, 6.286], [-14.328, -4.739, 6.286], [-3.295, -0.135, 6.286], [-8.812, -0.135, 6.286], [-7.694, -3.202, 6.948], [-13.21, -3.202, 6.948], [-2.177, 1.402, 6.948], [-7.694, 1.402, 6.948], [-10.452, -3.704, 6.948], [-10.452, -8.308, 6.948], [-4.936, 0.9, 6.948], [-4.936, -3.704, 6.948], [-6.182, -1.396, 8.078], [-11.699, -1.396, 8.078], [-11.699, -6.0, 8.078], [-6.182, 3.208, 8.078], [-8.939, -0.907, 8.079], [-8.939, -5.511, 8.079], [-14.456, -5.511, 8.079], [-3.423, -0.907, 8.079], [-7.782, -2.331, 8.786], [-13.298, -2.331, 8.786], [-13.298, -6.935, 8.786], [-7.782, 2.274, 8.786], [-10.54, -4.577, 8.784], [-16.056, -4.577, 8.784], [-5.024, 0.027, 8.784], [-10.54, 0.027, 8.784], [-9.373, -3.21, 9.56], [-9.373, -7.815, 9.56], [-3.857, 1.394, 9.56], [-3.857, -3.21, 9.56], [-6.615, -3.696, 9.56], [-12.131, -3.696, 9.56], [-1.098, 0.908, 9.56], [-6.615, 0.908, 9.56], [-7.839, -1.424, 10.589], [-7.842, -6.02, 10.578], [-13.345, -6.025, 10.565], [-2.326, -1.416, 10.569], [-10.593, -0.874, 10.581], [-10.593, -5.481, 10.587], [-5.091, 3.722, 10.566], [-5.078, -0.891, 10.569], [-9.465, -2.292, 11.352], [-9.455, -6.902, 11.342], [-3.932, 2.316, 11.302], [-3.927, -2.306, 11.325], [-6.698, -4.604, 11.339], [-12.208, -4.614, 11.344], [-1.189, 0.008, 11.319], [-6.684, -0.014, 11.327], [-5.533, -3.185, 12.083], [-11.1, -3.158, 12.076], [-11.086, -7.781, 12.074], [-5.548, 1.424, 12.052], [-8.326, -3.724, 12.086], [-13.846, -3.749, 12.05], [-2.806, 0.893, 12.062], [-8.286, 0.883, 12.085], [-9.51, -1.416, 13.175], [-9.522, -6.079, 13.173], [-3.994, 3.193, 13.068], [-4.014, -1.384, 13.112], [-6.713, -0.869, 13.157], [-6.77, -5.473, 13.13], [-12.298, -5.508, 13.164], [-1.284, -0.868, 13.102], [-5.578, -2.322, 13.871], [-11.212, -2.318, 13.89], [-11.178, -6.975, 13.895], [-5.632, 2.36, 13.787], [-8.418, -4.582, 13.874], [-13.948, -4.587, 13.846], [-2.932, 0.034, 13.84], [-8.327, 0.015, 13.874], [-7.117, -3.226, 14.55], [-12.924, -3.098, 14.508], [-1.714, 1.293, 14.597], [-7.166, 1.505, 14.563], [-10.081, -3.763, 14.507], [-10.145, -8.566, 14.533], [-4.424, 1.074, 14.561], [-4.308, -3.641, 14.576], [-18.382, -3.918, 16.789], [-15.752, -4.786, 16.746], [-18.679, -1.177, 16.816], [-20.602, -5.761, 16.834], [-18.123, -6.813, 16.755], [-20.992, -3.095, 16.779], [-22.939, -7.713, 16.805], [-20.317, -8.548, 16.798], [-23.162, -4.89, 16.812], [-25.02, -9.517, 16.884], [-22.477, -10.375, 16.839], [-25.437, -6.688, 16.823], [-27.182, -11.246, 16.865], [-24.605, -12.212, 16.787], [-27.554, -8.586, 16.809], [-19.976, -4.276, 18.799], [-17.413, -5.233, 18.739], [-20.359, -1.52, 18.765], [-22.214, -6.144, 18.802], [-19.629, -7.038, 18.809], [-22.568, -3.36, 18.799], [-24.426, -7.96, 18.837], [-21.844, -8.895, 18.814], [-24.777, -5.199, 18.793], [-26.613, -9.821, 18.845], [-24.031, -10.742, 18.834], [-26.988, -7.042, 18.822], [-17.778, -2.452, 18.831], [-26.225, -12.582, 18.809], [-29.177, -8.898, 18.794], [-18.405, -3.955, 20.883], [-15.831, -4.876, 20.883], [-18.773, -1.192, 20.883], [-20.612, -5.796, 20.883], [-18.037, -6.717, 20.883], [-20.979, -3.034, 20.883], [-22.818, -7.638, 20.883], [-20.244, -8.559, 20.883], [-23.186, -4.876, 20.883], [-25.025, -9.48, 20.883], [-22.45, -10.401, 20.883], [-25.392, -6.717, 20.883], [-27.231, -11.322, 20.883], [-24.657, -12.242, 20.883], [-27.599, -8.559, 20.883], [-19.999, -4.262, 23.011], [-17.424, -5.183, 23.011], [-20.366, -1.499, 23.011], [-22.205, -6.104, 23.011], [-19.631, -7.024, 23.011], [-22.573, -3.341, 23.011], [-24.412, -7.945, 23.011], [-21.838, -8.866, 23.011], [-24.78, -5.183, 23.011], [-26.618, -9.787, 23.011], [-24.044, -10.708, 23.011], [-26.986, -7.024, 23.011], [-17.792, -2.42, 23.011], [-26.25, -12.55, 23.011], [-29.193, -8.866, 23.011]]}, "run_times": ["search of a film's placings with PET-MAD (156 atoms): 104 s on 16 vCPUs (Intel Xeon).", "r²SCAN+rVV10 relaxation of a slab, 5 runs (60 to 156 atoms): 57 to 791 s each on 16 vCPUs (AMD EPYC, Intel Xeon).", "r²SCAN+rVV10 levels of a slab (156 atoms): 117 s on 16 vCPUs (AMD EPYC)."]}